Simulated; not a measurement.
{"formula": "Ba6IrBi2", "space_group": "P2_1/c", "property": "Mössbauer parameters", "of": {"nucleus": "193Ir"}, "method": {"name": "r²SCAN+rVV10", "program": "dft", "known_error": "These runs use the DFT code's usual PAW data, as the ground state did."}, "notes": ["The hyperfine field rests on the calculated magnetic order, leaves out its orbital and dipolar parts, which can be as large, and isn't given as a value. It has hardly been tested at this nucleus, and may be several times off.", "Spin–orbit coupling is left out, which can move the gradients at and beside Ir and Bi. In our tests it moved some heavy elements' by next to nothing, and Bi's in Bi₂Se₃ by over half.", "The gradients are those of the magnetic state, whose order, uneven filling of the orbitals or slight distortion can give a site a gradient or an asymmetry that the structure's symmetry forbids.", "Where the asymmetry is near 1, the signs and Vzz's axis say little.", "The remaining notes are on the crystal's structure and ground state.", "r²SCAN+rVV10 can give a metal moments that are too large, or that the real one lacks, and can choose the wrong order."], "structure": {"cell": {"a": 7.855, "b": 9.351, "c": 13.375, "beta": 124.31}, "sites": [["Ba", "4e", 0.1341, 0.0348, 0.255], ["Ba", "4e", 0.2121, 0.7058, 0.0568], ["Ba", "4e", 0.3741, 0.1618, 0.0539], ["Ir", "2a", 0, 0, 0], ["Bi", "4e", 0.2937, 0.1071, 0.7427]], "relaxed_in": "r²SCAN+rVV10", "starting_structure": "a calculated one from the Alexandria database"}, "values": {"sites": {"Ir": {"isomer_shift_mm_per_s": 3.4, "quadrupole_splitting_mm_per_s": 0.82, "Vzz_1e21_V_per_m2": 4.77, "asymmetry": 0.88, "Vzz_axis": "at 38° to its shortest bond (to Ba)", "contact_hyperfine_field_T": null}}}, "ground_state": {"method": "r²SCAN+rVV10", "program": "dft", "energy_above_hull_meV_per_atom": 57, "magnetic_order": "ferromagnetic"}, "notes_on_the_results": {"notes": ["The parameters are for atoms at rest. Velocities are for the γ ray of 73 keV. The splitting has the sign of eQVzz, for the ground level's tabulated quadrupole moment Q of +751 mb (Stone, IAEA, INDC(NDS)-0833, 2021).", "At Ir the calculation gives a contact hyperfine field of −12.4 T, counted as positive along the crystal's net spin moment.", "The isomer shift is against Ir metal, from the density at the nucleus by a straight line that is fitted to the measured shifts of 7 sites. So few sites make the known error itself unsure, and five of them are complex ions, which we calculated in salts of our own choice.", "The remaining notes are on the crystal's structure and ground state.", "Spin–orbit coupling takes the ground state's density of states at the Fermi level from 0.24 to 0.33 per eV per atom."]}, "run_times": {"this_property": ["r²SCAN+rVV10 single point with electric field gradients (18 atoms, 240 k-points, spin-polarised): 4.8 min on 16 vCPUs (Intel Xeon).", "r²SCAN+rVV10 single point with electric field gradients on a coarser k-mesh as a check (18 atoms, 120 k-points, spin-polarised): 5.7 min on 16 vCPUs (Intel Xeon).", "Together these used 2.8 vCPU-hours."]}}